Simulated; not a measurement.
{"formula": "C16H15IN2", "space_group": "P-1", "property": "electric field gradients and quadrupole couplings", "method": {"name": "r²SCAN+rVV10", "program": "dft", "known_error": "In our tests on 74 crystals, 83 quadrupole couplings of various elements lay typically 10% from the measured ones, and within 25% four times in five, though small ones can be far off."}, "notes": ["The gradients are for atoms at rest. Vzz is the tensor's principal value of largest size. A coupling is the size of eQVzz/h, for the isotope's tabulated quadrupole moment Q (Stone, IAEA, INDC(NDS)-0833, 2021). A site's number counts its element's sites in the structure's order.", "Spin–orbit coupling is left out, which can move the gradients at and beside I. In our tests it moved some heavy elements' by next to nothing, and Bi's in Bi₂Se₃ by over half.", "Our tests had no ²H, and no ¹⁴N in a molecule. Where water or a CH₃, NH₃ or NH₄ group turns, a measured coupling is an average, and can be far smaller."], "caution": "Some of these results are doubtful; see the notes after them.", "values": {"sites": {"C1": {"Vzz_1e21_V_per_m2": 3.92, "asymmetry": 0.07}, "C2": {"Vzz_1e21_V_per_m2": -3.2, "asymmetry": 0.54}, "C3": {"Vzz_1e21_V_per_m2": 2.37, "asymmetry": 0.06}, "C4": {"Vzz_1e21_V_per_m2": 1.75, "asymmetry": 0.61}, "C5": {"Vzz_1e21_V_per_m2": 2.66, "asymmetry": 0.21}, "C6": {"Vzz_1e21_V_per_m2": 2.82, "asymmetry": 0.2}, "C7": {"Vzz_1e21_V_per_m2": 2.56, "asymmetry": 0.16}, "C8": {"Vzz_1e21_V_per_m2": -3.34, "asymmetry": 0.51}, "C9": {"Vzz_1e21_V_per_m2": 3.59, "asymmetry": 0.27}, "C10": {"Vzz_1e21_V_per_m2": 4.06, "asymmetry": 0.04}, "C11": {"Vzz_1e21_V_per_m2": 1.85, "asymmetry": 0.52}, "C12": {"Vzz_1e21_V_per_m2": 2.83, "asymmetry": 0.04}, "C13": {"Vzz_1e21_V_per_m2": 1.18, "asymmetry": 0.41}, "C14": {"Vzz_1e21_V_per_m2": -2.77, "asymmetry": 0.1}, "C15": {"Vzz_1e21_V_per_m2": 2.28, "asymmetry": 0.31}, "C16": {"Vzz_1e21_V_per_m2": -2.59, "asymmetry": 0.52}, "H1": {"Vzz_1e21_V_per_m2": 2.79, "asymmetry": 0.11, "isotope": "2H", "quadrupole_coupling_size_MHz": 0.193, "highest_NQR_line_MHz": 0.15}, "H2": {"Vzz_1e21_V_per_m2": 2.85, "asymmetry": 0.1, "isotope": "2H", "quadrupole_coupling_size_MHz": 0.197, "highest_NQR_line_MHz": 0.153}, "H3": {"Vzz_1e21_V_per_m2": 2.85, "asymmetry": 0.07, "isotope": "2H", "quadrupole_coupling_size_MHz": 0.197, "highest_NQR_line_MHz": 0.151}, "H4": {"Vzz_1e21_V_per_m2": 2.92, "asymmetry": 0.06, "isotope": "2H", "quadrupole_coupling_size_MHz": 0.202, "highest_NQR_line_MHz": 0.154}, "H5": {"Vzz_1e21_V_per_m2": 2.89, "asymmetry": 0.08, "isotope": "2H", "quadrupole_coupling_size_MHz": 0.199, "highest_NQR_line_MHz": 0.153}, "H6": {"Vzz_1e21_V_per_m2": 2.68, "asymmetry": 0.08, "isotope": "2H", "quadrupole_coupling_size_MHz": 0.185, "highest_NQR_line_MHz": 0.143}, "H7": {"Vzz_1e21_V_per_m2": 2.66, "asymmetry": 0.08, "isotope": "2H", "quadrupole_coupling_size_MHz": 0.184, "highest_NQR_line_MHz": 0.142}, "H8": {"Vzz_1e21_V_per_m2": 2.78, "asymmetry": 0.07, "isotope": "2H", "quadrupole_coupling_size_MHz": 0.192, "highest_NQR_line_MHz": 0.147}, "H9": {"Vzz_1e21_V_per_m2": 2.67, "asymmetry": 0.1, "isotope": "2H", "quadrupole_coupling_size_MHz": 0.185, "highest_NQR_line_MHz": 0.143}, "H10": {"Vzz_1e21_V_per_m2": 2.84, "asymmetry": 0.07, "isotope": "2H", "quadrupole_coupling_size_MHz": 0.196, "highest_NQR_line_MHz": 0.15}, "H11": {"Vzz_1e21_V_per_m2": 2.75, "asymmetry": 0.11, "isotope": "2H", "quadrupole_coupling_size_MHz": 0.19, "highest_NQR_line_MHz": 0.147}, "H12": {"Vzz_1e21_V_per_m2": 2.74, "asymmetry": 0.11, "isotope": "2H", "quadrupole_coupling_size_MHz": 0.189, "highest_NQR_line_MHz": 0.147}, "H13": {"Vzz_1e21_V_per_m2": 3.1, "asymmetry": 0.16, "isotope": "2H", "quadrupole_coupling_size_MHz": 0.214, "highest_NQR_line_MHz": 0.169}, "H14": {"Vzz_1e21_V_per_m2": 2.91, "asymmetry": 0.09, "isotope": "2H", "quadrupole_coupling_size_MHz": 0.201, "highest_NQR_line_MHz": 0.155}, "H15": {"Vzz_1e21_V_per_m2": 2.94, "asymmetry": 0.06, "isotope": "2H", "quadrupole_coupling_size_MHz": 0.203, "highest_NQR_line_MHz": 0.155}, "N1": {"Vzz_1e21_V_per_m2": -3.49, "asymmetry": 0.07, "isotope": "14N", "quadrupole_coupling_size_MHz": 1.72, "highest_NQR_line_MHz": 1.32}, "N2": {"Vzz_1e21_V_per_m2": -5.05, "asymmetry": 0.3, "isotope": "14N", "quadrupole_coupling_size_MHz": 2.5, "highest_NQR_line_MHz": 2.06}, "I": {"Vzz_1e21_V_per_m2": -4.37, "asymmetry": 0.93, "Vzz_axis": "at 83° to the line to its nearest atom, an H", "isotope": "127I", "quadrupole_coupling_size_MHz": 72.8, "highest_NQR_line_MHz": 19.5}}}, "structure": {"cell": {"a": 8.007, "b": 9.115, "c": 10.704, "alpha": 73.8, "beta": 70.69, "gamma": 75.58}, "sites": [["C", "2i", 0.0087, 0.2565, 0.0709], ["C", "2i", 0.0218, 0.6583, 0.7273], ["C", "2i", 0.0624, 0.2413, 0.1877], ["C", "2i", 0.0943, 0.1653, 0.9703], ["C", "2i", 0.1385, 0.6256, 0.9478], ["C", "2i", 0.1657, 0.0622, 0.6734], ["C", "2i", 0.1715, 0.0341, 0.5511], ["C", "2i", 0.2197, 0.5298, 0.8587], ["C", "2i", 0.2346, 0.0451, 0.9732], ["C", "2i", 0.2467, 0.4411, 0.6561], ["C", "2i", 0.2866, 0.9674, 0.7439], ["C", "2i", 0.2947, 0.9132, 0.4966], ["C", "2i", 0.3191, 0.9562, 0.8719], ["C", "2i", 0.4092, 0.8459, 0.6868], ["C", "2i", 0.4157, 0.817, 0.5644], ["C", "2i", 0.4573, 0.8297, 0.8842], ["H", "2i", 0.0165, 0.3377, 0.3617], ["H", "2i", 0.0361, 0.1973, 0.8863], ["H", "2i", 0.0644, 0.1545, 0.7121], ["H", "2i", 0.0749, 0.1056, 0.4983], ["H", "2i", 0.1709, 0.1515, 0.2123], ["H", "2i", 0.188, 0.6097, 0.0345], ["H", "2i", 0.1427, 0.4013, 0.6357], ["H", "2i", 0.288, 0.0086, 0.0605], ["H", "2i", 0.3243, 0.5053, 0.5613], ["H", "2i", 0.2946, 0.8925, 0.4015], ["H", "2i", 0.335, 0.4398, 0.8676], ["H", "2i", 0.334, 0.3438, 0.7011], ["H", "2i", 0.4028, 0.3364, 0.236], ["H", "2i", 0.5139, 0.7804, 0.9686], ["H", "2i", 0.488, 0.2774, 0.4754], ["N", "2i", 0.1601, 0.5443, 0.7509], ["N", "2i", 0.4883, 0.2336, 0.2258], ["I", "2i", 0.2723, 0.6168, 0.2758]], "relaxed_in": "r²SCAN+rVV10", "starting_structure": "a measured one from the Crystallography Open Database"}, "ground_state": {"method": "r²SCAN+rVV10", "program": "dft", "energy_above_hull_meV_per_atom": 173, "magnetic_order": "none"}, "notes_on_the_results": {"notes": ["By Löwdin's projections, I's p orbital along the axis of Vzz holds 1.92 electrons, and the two across it 1.90 each on average. These counts move charge from anions to cations, so they compare only between sites with like neighbours, and to about 0.03 electron. In our tests an imbalance of under 0.2 electron followed the gradient poorly.", "Where the asymmetry is near 1, Vzz's sign and axis say little.", "The remaining notes are on the crystal's structure and ground state.", "Its volume ends 6% smaller than in the measured structure from which it began. The calculation leaves out thermal and zero-point expansion.", "In our tests on crystals of molecules, so narrow a gap in r²SCAN+rVV10 was typically 25 to 40% narrower than HSE06's, which may itself be too narrow."]}, "run_times": {"this_property": ["r²SCAN+rVV10 single point with electric field gradients (68 atoms, 60 k-points): 26 s on 16 vCPUs (AMD EPYC).", "r²SCAN+rVV10 single point (68 atoms, 60 k-points): 44 s on 16 vCPUs (AMD EPYC).", "Together these used 19 vCPU-minutes."]}}